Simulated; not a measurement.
{"formula": "CuS2F", "space_group": "C222_1", "property": "Seebeck coefficient against doping and temperature", "of": {"carriers": "holes"}, "method": {"name": "Boltzmann equation at a constant relaxation time, on r²SCAN's bands with spin–orbit coupling and without rVV10", "program": "The DFT code and BoltzTraP2 26.3.1", "known_error": "In our tests on six undoped semimetals at 300 K, it had the wrong sign in four, and missed the measured coefficients by 9 to 177 μV/K. In later tests with the DFT code on ScAs and WSi₂, whose bands overlap by over 1 eV, it had the right signs, and missed their small coefficients by up to 7 μV/K. Our only test on a doped crystal whose bands overlap by over 0.1 eV in r²SCAN was Cu₃SbSe₄, which is really a semiconductor, and there it missed measured coefficients by up to 340 μV/K."}, "notes": ["Each mass is that of one parabolic band with as many holes and the same conductivity or Seebeck coefficient. Those are of the holes alone, and count the undoped crystal's own among them.", "The values without an axis are for grains of all orientations side by side.", "While one sign of carrier conducts, the coefficient depends on how the relaxation time changes with energy, and not on its length. The second set of values has scattering in proportion to the density of states, which in doped crystals missed measurements by more, nearly always falling short, and sometimes had the wrong sign. Among undoped semimetals it had the measured sign in CoSi, NbP, NbAs, TaAs and ScAs, but on r²SCAN's bands not in Fe₂VAl.", "Doping only moves the Fermi level in the static crystal's bands, which is crude at 10²¹ per cm³. Phonon drag and polarons are left out, and whether the crystal can be so doped or so heated isn't calculated."], "caution": "Some of these results are doubtful; see the notes after them.", "structure": {"cell": {"a": 7.384, "b": 6.614, "c": 5.152}, "sites": [["Cu", "4a", 0.1818, 0, 0], ["S", "8c", 0.1278, 0.3584, 0.7884], ["F", "4b", 0, 0.0987, 0.25]], "relaxed_in": "r²SCAN+rVV10", "starting_structure": "a calculated one from the Alexandria database"}, "values": {"net_doping_per_cm3": [1e+18, 1e+19, 1e+20, 1e+21], "seebeck_coefficient_microvolt_per_K": {"300 K": [-4, -4, -4, -2], "600 K": [-8, -8, -8, -4], "900 K": [-12, -12, -12, -6]}, "seebeck_coefficient_with_scattering_by_density_of_states_microvolt_per_K": {"300 K": [0, 0, 0, -1], "600 K": [0, 0, 0, -3], "900 K": [-1, -1, -2, -8]}, "seebeck_coefficient_by_axis_microvolt_per_K": {"a": {"300 K": [-12, -12, -11, -7], "600 K": [-22, -22, -21, -11], "900 K": [-30, -30, -29, -15]}, "b": {"300 K": [6, 6, 6, 6], "600 K": [12, 12, 12, 11], "900 K": [16, 16, 16, 14]}, "c": {"300 K": [-16, -16, -16, -17], "600 K": [-31, -31, -31, -32], "900 K": [-44, -44, -44, -43]}}, "conductivity_over_relaxation_time_1e18_per_ohm_m_s": {"300 K": [87, 87, 86, 82], "600 K": [88, 88, 87, 83], "900 K": [89, 89, 88, 84]}, "conductivity_over_relaxation_time_by_axis_1e18_per_ohm_m_s": {"a": {"300 K": [52, 52, 51, 44], "600 K": [53, 53, 52, 45], "900 K": [54, 54, 53, 47]}, "b": {"300 K": [130, 130, 130, 140], "600 K": [130, 130, 130, 140], "900 K": [130, 130, 130, 140]}, "c": {"300 K": [82, 82, 80, 60], "600 K": [83, 83, 80, 61], "900 K": [84, 83, 82, 64]}}, "undoped_seebeck_coefficient_microvolt_per_K": {"300 K": -4, "600 K": -8, "900 K": -12}, "undoped_seebeck_coefficient_with_scattering_by_density_of_states_microvolt_per_K": {"300 K": 0, "600 K": 0, "900 K": -1}, "undoped_seebeck_coefficient_by_axis_microvolt_per_K": {"a": {"300 K": -12, "600 K": -22, "900 K": -30}, "b": {"300 K": 6, "600 K": 12, "900 K": 16}, "c": {"300 K": -16, "600 K": -31, "900 K": -44}}, "undoped_conductivity_over_relaxation_time_1e18_per_ohm_m_s": {"300 K": 87, "600 K": 88, "900 K": 89}, "undoped_conductivity_over_relaxation_time_by_axis_1e18_per_ohm_m_s": {"a": {"300 K": 52, "600 K": 53, "900 K": 54}, "b": {"300 K": 130, "600 K": 130, "900 K": 130}, "c": {"300 K": 82, "600 K": 83, "900 K": 84}}, "undoped_carriers_of_each_sign_per_cm3": {"300 K": 8.9e+20, "600 K": 9.2e+20, "900 K": 9.7e+20}, "fermi_level_below_the_valence_band_top_eV": {"300 K": [0.43, 0.43, 0.44, 0.56], "600 K": [0.43, 0.43, 0.44, 0.56], "900 K": [0.43, 0.43, 0.44, 0.56]}, "conductivity_mass_in_electron_masses": {"300 K": [0.62, 0.62, 0.63, 0.7], "600 K": [0.63, 0.63, 0.64, 0.72], "900 K": [0.67, 0.67, 0.67, 0.77]}, "seebeck_mass_in_electron_masses": {"300 K": [0.66, 0.66, 0.66, 0.61], "600 K": [0.66, 0.66, 0.66, 0.6], "900 K": [0.65, 0.65, 0.65, 0.6]}, "overlap_of_these_bands_eV": 0.97}, "ground_state": {"method": "r²SCAN+rVV10", "program": "dft", "energy_above_hull_meV_per_atom": 36, "magnetic_order": "none"}, "notes_on_the_results": {"notes": ["The undoped crystal's own electrons and holes change the coefficient by 10 μV/K or more up to 10²¹ per cm³ at 300 K, up to 10²¹ at 600 K and up to 10²¹ at 900 K, and the second set's often at heavier doping and lower temperature too. Those values, of which some even have their sign reversed, hang on the overlap, and on giving electrons and holes the same relaxation time. r²SCAN can close a real gap. HSE06 gives these bands no gap.", "The bands have an overlap of 0.97 eV, against an overlap of 0.94 eV without spin–orbit coupling. A narrow gap or an overlap can change much with the method, and these results with it.", "Within 0.3 eV of their top, the valence bands have maxima at the zone-boundary point k = (1, 0, 0) (one valley). Here k is in the reciprocal axes of the conventional cell. Valleys with a barrier of under 15 meV between them count as one.", "BoltzTraP2 interpolated the bands from 826 k-points that symmetry leaves distinct, and misses further points in and around the overlap by about 1 meV.", "If the real crystal has a gap, even HSE06 may leave it too narrow or closed, since the structure was relaxed without one, which can move the bonds that set it.", "The undoped values hang on the overlap, and the coefficient above all on the assumption that electrons and holes have the same relaxation time.", "No doping that was calculated gives the coefficient the carriers' own sign, so they have no power factor.", "The remaining notes are on the crystal's structure and ground state.", "The crystal's strongest bonds, judged by their lengths, formed layers before its relaxation, and now form a three-dimensional network."]}, "run_times": {"this_property": ["r²SCAN single point, 2 runs (8 atoms): 10 s (105 k-points) and 31 s (700 k-points) on 4 vCPUs (Intel Xeon).", "r²SCAN single point with band energies (8 atoms, 360 k-points, bands at 275 k-points): 12 s on 16 vCPUs (Intel Xeon).", "r²SCAN+SOC single point with band energies, 4 runs (8 atoms, 392 k-points): from 30 s (bands at 63 k-points) to 72 s (bands at 261 k-points) on 16 vCPUs, summing to 3.4 min.", "BoltzTraP2, band interpolation and Boltzmann transport (8 atoms, 14 bands, 826 irreducible k-points): 32 s on 4 vCPUs (AMD EPYC).", "BoltzTraP2, band interpolation and search for valleys (8 atoms, 14 bands, 826 irreducible k-points): 25 s on 4 vCPUs (AMD EPYC).", "Together these used 64 vCPU-minutes."]}}